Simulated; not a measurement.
{"formula": "Mn2SnS4", "space_group": "Cmmm", "property": "magnetic ground state among collinear orders", "method": {"name": "r²SCAN", "program": "dft", "known_error": "On insulators without a U in our tests, it told rightly whether a magnet has a net moment or is an antiferromagnet in 124 of 135, missed measured ordered moments by 0.4 μB on average, and gave an order to 9 of 22 that really have none."}, "notes": ["The moments are spins alone, and a site's is that within a sphere whose radius is about 0.4 of its atom's shortest bond.", "The values with spin–orbit coupling rest on a further run, with no atom moved and the spins started along c. All the others leave it out."], "caution": "Some of these results are doubtful; see the notes after them.", "values": {"magnetic_order": "antiferromagnetic", "kind_of_order_is_decided_in_this_method": true, "net_moment_μB_per_formula_unit": 0.0, "site_moments_μB": {"Mn": [4.33, -4.33]}, "with_spin_orbit": {"sizes_of_spin_moments_μB": {"Mn": 4.32}}, "without_it_on_the_same_k_points": {"sizes_of_spin_moments_μB": {"Mn": 4.33}}, "list_of_orders": [{"order": "the ground state's order (spins opposed in none of the Mn–Mn pairs at 3.68 Å, all at 3.71 Å and all at 5.23 Å)", "energy_meV_per_magnetic_atom": -91}, {"order": "spins opposed in all of the Mn–Mn pairs at 3.68 Å, none at 3.71 Å and all at 5.23 Å", "energy_meV_per_magnetic_atom": -90}, {"order": "spins opposed in none of the Mn–Mn pairs at 3.68 Å, all at 3.71 Å and 2/3 at 5.23 Å", "energy_meV_per_magnetic_atom": -73}, {"order": "spins opposed in all of the Mn–Mn pairs at 3.68 Å, none at 3.71 Å and 2/3 at 5.23 Å", "energy_meV_per_magnetic_atom": -72}, {"order": "parallel spins", "energy_meV_per_magnetic_atom": 0}]}, "structure": {"cell": {"a": 7.362, "b": 10.432, "c": 3.666}, "sites": [["Mn", "4e", 0.25, 0.25, 0], ["Sn", "2c", 0.5, 0, 0.5], ["S", "4g", 0.2564, 0, 0], ["S", "4j", 0, 0.2559, 0.5]], "relaxed_in": "r²SCAN", "starting_structure": "a calculated one from the Materials Project"}, "measured": ["The measured magnetic order is antiferromagnetic, with weak ferromagnetism below 53 K, by magnetic measurements (Dash et al., Dalton Transactions, 2020).", "A real order can be non-collinear, or repeat over a longer distance than any of the few arrangements that are calculated."], "ground_state": {"method": "r²SCAN", "program": "dft", "energy_above_hull_meV_per_atom": 19}, "notes_on_the_results": {"notes": ["By their coarse meshes of k-points, the list's energies can be several meV off.", "Spins are parallel out to 3.67 Å, and opposed in all of the Mn–Mn pairs at 3.68 Å and in all at 5.20 Å. The spins form alternating (110) layers, 3.0 Å apart. The pairs that S bridges at over 140° are Mn–S–Mn at 5.20 Å (177°) and 5.22 Å (178°), all opposed.", "This is the lowest state found from eight collinear starts. The list's distances and energies, per Mn, are from rougher runs with fewer k-points, on the structure relaxed from parallel spins. With the two compared states relaxed and with the full k-points, this state lies 94 meV per Mn below parallel spins. The list leaves out further states, from −46 up. In the list, the state at 0 is a metal.", "Without a U, the gap in r²SCAN of a compound with moments on an open d shell can be several times too narrow."]}}